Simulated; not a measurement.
{"formula": "Mo3S3Br", "space_group": "R-3", "property": "relaxed structure and formation energy", "method": {"name": "r²SCAN", "program": "dft", "known_error": "On compounds other than oxides and halides in our tests, it missed measured formation enthalpies by 0.06 eV per atom and volumes by 1.6% on average. Its competing phases and elements may have used any of our builds. Put on one zero, their energies agreed within 0.13 meV per atom in nine of ten, but about one magnetic run in fifty ended in another state."}, "notes": ["A learned potential took the relaxation's first steps, and DFT finished it. No distortion of lower symmetry was looked for, except any that an order of spins or orbitals brings, so the crystal may be unstable against one.", "The hull is built from a list of measured and predicted phases of these elements, in the same method. Most of those were relaxed by a learned potential and then loosely by DFT, which in a few left the potential's cell as it was.", "In our tests the cohesive energies of 22 transition metals missed by 0.4 eV per atom on average, and a compound carries its elements' errors in proportion.", "The states at the Fermi level are averaged over about 0.1 eV.", "The formation energy is relative to bcc Mo, orthorhombic S₈ and solid Br₂.", "Our list of phases has no other structure of this formula, so none was compared."], "values": {"formation_energy_eV_per_atom": -0.812, "energy_above_hull_meV_per_atom": 11, "cohesive_energy_eV_per_atom": 4.68, "band_gap_eV": 0.0, "states_at_fermi_level_per_eV_per_atom": 0.63, "unenhanced_sommerfeld_coefficient_mJ_per_K2_per_mol_of_atoms": 1.48, "density_g_per_cm3": 5.53, "volume_Å3_per_atom": 19.89, "magnetic_order": "none", "dimensions_of_bonding": 3, "is_polar": false, "nearest_neighbours_Å": {"Mo–S": 2.4, "Mo–Br": 2.65}, "neighbours": {"Mo": "4 S at 2.40 to 2.50 Å, 1 Br at 2.65 Å and 5 Mo (4 at 2.71 and 1 at 3.32 Å)", "S": "4 Mo at 2.40 to 2.50 Å", "Br": "3 Mo at 2.65 Å"}, "lowest_mixture_of_other_formulas": [{"formula": "MoS2", "space_group": "P6_3/mmc", "share_of_atoms": 0.536, "formation_energy_eV_per_atom": -0.977, "structure_is_from": "the Materials Project"}, {"formula": "Mo2SBr2", "space_group": "Cmcm", "share_of_atoms": 0.357, "formation_energy_eV_per_atom": -0.839, "structure_is_from": "the Materials Project"}, {"formula": "Mo", "share_of_atoms": 0.107}], "energy_above_that_mixture_meV_per_atom": 11}, "measured": ["Measured at an unlisted temperature: a = 9.545 Å and c = 10.357 Å (Perrin et al., Materials Research Bulletin 14, 1505, 1979; COD 1525071). The relaxed volume is 2.2% larger. In the measured cell, the relaxed fractional coordinates put every atom within 0.05 Å of its measured place.", "Measured: band gap 0 eV (PbMo6S8 type, a metal, no gap).", "Measured: volume 19.46 Å³/atom (diffraction)."], "structure": {"cell": {"a": 9.606, "c": 10.452}, "sites": [["Mo", "18f", 0.0127, 0.1689, 0.3942], ["S", "18f", 0.0271, 0.3892, 0.2574], ["Br", "6c", 0, 0, 0.1901]], "relaxed_in": "r²SCAN", "before_relaxation": {"source": "a measured one from the Crystallography Open Database", "space_group": "R-3", "cell": {"a": 9.545, "c": 10.357}, "sites": [["Mo", "18f", 0.0159, 0.1718, 0.3921], ["S", "18f", 0.0231, 0.3905, 0.257], ["Br", "6c", 0, 0, 0.1889]]}}, "notes_on_the_results": {"notes": ["Through its 4 S and 1 Br, Mo shares edges with 5 Mo, and corners with 4 Mo (Mo–S–Mo 133°).", "The relaxed crystal is itself among the listed phases, one from the Materials Project, and the Materials Project or the COD lists a sample in its space group.", "No lower state came from starting with parallel or opposed spins. The first, coarse run had moments, which died in the relaxation."]}, "run_times": {"relaxation_and_ground_state": ["r²SCAN single point, 8 runs: from 9 s (14 atoms, 128 k-points, light settings) to 2.7 min (14 atoms, 128 k-points, spin-polarised, light settings) on 4 vCPUs, summing to 5.8 min.", "r²SCAN single point, 3 runs (14 atoms, 128 k-points, spin-polarised, light settings): 5 to 10 s each on 16 vCPUs (AMD EPYC), summing to 23 s.", "r²SCAN relaxation (14 atoms, 160 k-points, spin-polarised, 11 steps): 6 s on one H100 GPU.", "r²SCAN relaxation (14 atoms, 160 k-points, spin-polarised, 10 steps): 27 s on 16 vCPUs (AMD EPYC).", "r²SCAN single point with band energies (14 atoms, 160 k-points, bands at 156 k-points): 61 s on 4 vCPUs (Intel Xeon Platinum 8175M).", "Together these used 41 vCPU-minutes and 6 s of an H100."]}}